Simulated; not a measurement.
{"formula": "AgZn2AlSe4", "space_group": "I-42m", "property": "spin–orbit splittings at the band edges", "method": {"name": "r²SCAN with spin–orbit coupling", "program": "dft", "known_error": "In our tests on 11 semiconductors with no atom heavier than tellurium, r²SCAN's split-off energies were typically 5% under the measured ones (in Carrier and Wei, arXiv:cond-mat/0403409), while its gaps are usually too narrow, and its spin splittings have had only one test against measurement (Sakano et al., arXiv:1205.3005)."}, "notes": ["The bands, and so the gap, were made self-consistent with spin–orbit coupling, with no atom moved.", "Coordinates of k are in the reciprocal axes of the conventional cell.", "The remaining notes are on the crystal's structure and ground state.", "r²SCAN puts Cu's and Ag's filled d levels too high, so such a compound's gap is typically 0.6 to 1.1 eV too narrow, and can close."], "structure": {"cell": {"a": 5.814, "c": 11.204}, "sites": [["Ag", "2a", 0, 0, 0], ["Zn", "4d", 0, 0.5, 0.25], ["Al", "2b", 0, 0, 0.5], ["Se", "8i", 0.2328, 0.2328, 0.3714]], "relaxed_in": "r²SCAN", "starting_structure": "a calculated one, made by putting other elements into a structure from the Materials Project or the Crystallography Open Database and relaxing it with the learned potential PET-OMat"}, "values": {"r²SCAN_gap_without_the_coupling_eV": 1.66, "r²SCAN_gap_with_the_coupling_eV": 1.6, "valence_top_at": "near k = (0.02, 0, 0)", "conduction_bottom_at": "Γ", "valence_split_off_energy_eV": 0.25, "valence_spin_splitting_meV": 12, "valence_spin_splitting_coefficient_α_eV_Å": 0.25, "conduction_spin_splitting_meV": 0, "conduction_spin_splitting_coefficient_α_eV_Å": "under 0.05"}, "ground_state": {"method": "r²SCAN", "program": "dft", "energy_above_hull_meV_per_atom": 10, "magnetic_order": "none"}, "notes_on_the_results": {"notes": ["Without the coupling, the valence edge at Γ has three levels within 111 meV. With it, the second pair of levels there lies 84 meV lower than the first, and the third 304 meV lower. That fits one threefold level which the crystal field has split, with a split-off energy of 248 meV, though the levels' orbitals weren't examined.", "Without the coupling, the conduction edge isn't a threefold level that lies clear of the other bands, so it gets no split-off energy.", "Spins at the valence edge: the band's two branches lie 12 meV apart. The edge lies 0.022 Å⁻¹ from Γ, where time reversal makes them meet, and 2.7 meV higher than the band there. Near Γ they part by 2αk, with a linear coefficient α of 0.25 eV Å across [0 0 1] and next to nothing along it. The spins turn the opposite way to k as k goes round the point, in Dresselhaus's pattern. Their component along any one axis makes up at most 50% of their squared length, with each direction of k weighted by its splitting squared.", "Spins at the conduction edge: the band's two branches lie within 1 meV of each other. Near Γ they have no splitting that is linear in k, or one with a coefficient under 0.05 eV Å."]}, "run_times": {"this_property": ["r²SCAN+SOC single point with band energies (8 atoms, 75 k-points, with a search for the band edges): 45 s on 16 vCPUs (AMD EPYC)."]}}